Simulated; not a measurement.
{"series": "A molecule breaks one of a surface atom's bonds (the etchant: Br₂; the proton's relay: none; the atom's end groups: H; the atom's bonds to the solid: 3; the kind of bond: one to the solid)", "what_changes": "the surface and its site, and where an atom has unlike bonds the one that breaks", "about": "These values are gathered from the members' own records, and the series may have further members that aren't given here. A pair of members is compared in the methods that have both. The methods disagree on it if two put it in opposite orders, each by more than any stated margin, and it's otherwise too close to tell if one is within that margin. Signs are counted likewise. A percentage is null where the mean size is within the margin. Agreement between methods doesn't show that they're right.", "quantities": [{"quantity": "the adsorption energy, in eV", "methods_and_checks": ["Plane-wave PAW DFT on slabs in VASP 6.6.1, with no zero-point terms. A learned potential proposed the structures, r²SCAN+rVV10 converged them, and any other method is a single point on those. Where 17 saddles from the same search were set against experiments, mostly for small molecules on silicon and metals, r²SCAN+rVV10's energy from the gas was off by 0.38 eV on average (70% of their mean size), and too low in 16. Against seven measured activation energies of eliminations from silanes, halodisilanes and germanes in the gas, r²SCAN+rVV10 with zero-point terms was off by 0.18 eV on average (8%), and missed our mark on the changes between like reactions (0.28 eV off, or about 100% of their mean size). On those molecules ωB97M-V (7%) and CCSD(T) (5%) met our marks. The highest step of one atom's removal didn't predict the measured activation energies of eight whole etches of Si and SiO₂, and missed our mark. Three of those, all by halogens or their atoms, had a stage for which no path to a stable product was found, and the other five were off by 0.8 eV on average (about 80%). These checks, and any counts of repeated searches, are from calculations in our DFT code, another code. The quickest 26 of 28 steps that were searched afresh in both codes had the same sort of outcome, though in one a search found only a part of the path. Their r²SCAN+rVV10 barriers and other energies differed by a mean 0.018 eV (under 2%), and by at most 0.05 eV but for two reaction energies (0.13 and 0.28 eV), whose searches probably found different products. The other 2 weren't compared. RPBE has no dispersion term, so can put a state that dispersion binds, as it does a large adsorbed molecule, far too high. The methods' agreement is therefore also counted without it."], "members": [{"member": "Ge(100)-(2×1), with one H on each dimer atom; site 1; (*Ge)₂(*GeH)GeH; bond to *GeH (a dimer bond)", "note": "Its own record lists a doubt. A search for the etchant's first reaction there has a record of its own.", "r²SCAN+rVV10": -0.37, "HSE06-D3(BJ)": -0.39, "rev-vdW-DF2": -0.42, "RPBE": -0.01}, {"member": "Si(110), with one H on each top Si atom; site 1; (*Si)(*SiH)₂SiH; bond to *SiH (a chain bond)", "note": "Its own record lists a doubt. A search for the etchant's first reaction there has a record of its own.", "r²SCAN+rVV10": -0.3, "HSE06-D3(BJ)": -0.33, "rev-vdW-DF2": -0.34, "RPBE": 0.01}], "agreement": {"margin": 0.03, "all methods but RPBE": {"on_each_member's_sign": {"agree": 2, "disagree": 0}, "on_each_pair's_order": {"agree": 1, "disagree": 0}}, "all methods": {"on_each_member's_sign": {"agree": 0, "disagree": 0, "too_close_to_tell": 2}, "on_each_pair's_order": {"agree": 0, "disagree": 0, "too_close_to_tell": 1}}, "HSE06-D3(BJ) against r²SCAN+rVV10": {"on_each_member's_sign": {"agree": 2, "disagree": 0}, "on_each_pair's_order": {"agree": 1, "disagree": 0}, "mean_difference": -0.025, "mean_absolute_difference_as_percent_of_the_mean_size": 7.5, "mean_absolute_difference_in_changes_between_members_as_percent_of_their_mean_size": 14.3}, "rev-vdW-DF2 against r²SCAN+rVV10": {"on_each_member's_sign": {"agree": 2, "disagree": 0}, "on_each_pair's_order": {"agree": 1, "disagree": 0}, "mean_difference": -0.045, "mean_absolute_difference_as_percent_of_the_mean_size": 13.4, "mean_absolute_difference_in_changes_between_members_as_percent_of_their_mean_size": 14.3}, "RPBE against r²SCAN+rVV10": {"on_each_member's_sign": {"agree": 0, "disagree": 0, "too_close_to_tell": 2}, "on_each_pair's_order": {"agree": 0, "disagree": 0, "too_close_to_tell": 1}, "mean_difference": 0.335, "mean_absolute_difference_as_percent_of_the_mean_size": 100.0, "mean_absolute_difference_in_changes_between_members_as_percent_of_their_mean_size": 71.4}}}, {"quantity": "the reaction energy, in eV", "methods_and_checks": ["Plane-wave PAW DFT on slabs in VASP 6.6.1, with no zero-point terms. A learned potential proposed the structures, r²SCAN+rVV10 converged them, and any other method is a single point on those. Where 17 saddles from the same search were set against experiments, mostly for small molecules on silicon and metals, r²SCAN+rVV10's energy from the gas was off by 0.38 eV on average (70% of their mean size), and too low in 16. Against seven measured activation energies of eliminations from silanes, halodisilanes and germanes in the gas, r²SCAN+rVV10 with zero-point terms was off by 0.18 eV on average (8%), and missed our mark on the changes between like reactions (0.28 eV off, or about 100% of their mean size). On those molecules ωB97M-V (7%) and CCSD(T) (5%) met our marks. The highest step of one atom's removal didn't predict the measured activation energies of eight whole etches of Si and SiO₂, and missed our mark. Three of those, all by halogens or their atoms, had a stage for which no path to a stable product was found, and the other five were off by 0.8 eV on average (about 80%). These checks, and any counts of repeated searches, are from calculations in our DFT code, another code. The quickest 26 of 28 steps that were searched afresh in both codes had the same sort of outcome, though in one a search found only a part of the path. Their r²SCAN+rVV10 barriers and other energies differed by a mean 0.018 eV (under 2%), and by at most 0.05 eV but for two reaction energies (0.13 and 0.28 eV), whose searches probably found different products. The other 2 weren't compared. RPBE has no dispersion term, so can put a state that dispersion binds, as it does a large adsorbed molecule, far too high. The methods' agreement is therefore also counted without it."], "members": [{"member": "Ge(100)-(2×1), with one H on each dimer atom; site 1; (*Ge)₂(*GeH)GeH; bond to *GeH (a dimer bond)", "note": "Its own record lists a doubt. A search for the etchant's first reaction there has a record of its own.", "r²SCAN+rVV10": -2.41, "HSE06-D3(BJ)": -2.49, "rev-vdW-DF2": -2.24, "RPBE": -1.53}, {"member": "Ge(110), with one H on each top Ge atom; site 1; (*Ge)(*GeH)₂GeH; bond to *Ge (a back bond)", "note": "Its own record lists a doubt. A search for the etchant's first reaction there has a record of its own.", "r²SCAN+rVV10": -1.59, "HSE06-D3(BJ)": -1.64, "rev-vdW-DF2": -1.57, "RPBE": -0.8}, {"member": "Ge(110), with one H on each top Ge atom; site 1; (*Ge)(*GeH)₂GeH; bond to *GeH (a chain bond)", "note": "Its own record lists a doubt. A search for the etchant's first reaction there has a record of its own. It's to the lowest product found. The first search's product gives -1.17 eV in r²SCAN+rVV10.", "r²SCAN+rVV10": -1.56, "HSE06-D3(BJ)": -1.68, "rev-vdW-DF2": -1.37, "RPBE": -0.49}, {"member": "Ge(111), with one H on each top Ge atom; site 1; (*Ge)₃GeH; bond to *Ge (a back bond)", "note": "Other bonds changed too, so its value isn't this step's. A search for the etchant's first reaction there has a record of its own. In its product one of the etchant's halogens bridges two atoms."}, {"member": "Si(110), with one H on each top Si atom; site 1; (*Si)(*SiH)₂SiH; bond to *Si (a back bond)", "note": "Its own record lists a doubt. A search for the etchant's first reaction there has a record of its own.", "r²SCAN+rVV10": -1.57, "HSE06-D3(BJ)": -1.65, "rev-vdW-DF2": -1.49, "RPBE": -0.65}, {"member": "Si(110), with one H on each top Si atom; site 1; (*Si)(*SiH)₂SiH; bond to *SiH (a chain bond)", "note": "Its own record lists a doubt. A search for the etchant's first reaction there has a record of its own. It's to the lowest product found. The first search's product gives -1.19 eV in r²SCAN+rVV10.", "r²SCAN+rVV10": -1.75, "HSE06-D3(BJ)": -1.91, "rev-vdW-DF2": -1.58, "RPBE": -0.66}], "agreement": {"margin": 0.03, "all methods but RPBE": {"on_each_member's_sign": {"agree": 5, "disagree": 0}, "on_each_pair's_order": {"agree": 6, "disagree": 1, "too_close_to_tell": 3}}, "all methods": {"on_each_member's_sign": {"agree": 5, "disagree": 0}, "on_each_pair's_order": {"agree": 5, "disagree": 2, "too_close_to_tell": 3}}, "HSE06-D3(BJ) against r²SCAN+rVV10": {"on_each_member's_sign": {"agree": 5, "disagree": 0}, "on_each_pair's_order": {"agree": 7, "disagree": 0, "too_close_to_tell": 3}, "mean_difference": -0.098, "mean_absolute_difference_as_percent_of_the_mean_size": 5.5, "mean_absolute_difference_in_changes_between_members_as_percent_of_their_mean_size": 13.8}, "rev-vdW-DF2 against r²SCAN+rVV10": {"on_each_member's_sign": {"agree": 5, "disagree": 0}, "on_each_pair's_order": {"agree": 6, "disagree": 0, "too_close_to_tell": 4}, "mean_difference": 0.126, "mean_absolute_difference_as_percent_of_the_mean_size": 7.1, "mean_absolute_difference_in_changes_between_members_as_percent_of_their_mean_size": 22.9}, "RPBE against r²SCAN+rVV10": {"on_each_member's_sign": {"agree": 5, "disagree": 0}, "on_each_pair's_order": {"agree": 5, "disagree": 1, "too_close_to_tell": 4}, "mean_difference": 0.95, "mean_absolute_difference_as_percent_of_the_mean_size": 53.5, "mean_absolute_difference_in_changes_between_members_as_percent_of_their_mean_size": 42.0}}}]}